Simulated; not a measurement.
{"film": "Mo", "face": "Mo(321)", "precursor": "Mo(CO)6", "co_reactants": ["N2H4"], "about": "A calculated cycle of thermal atomic layer deposition (ALD), in growth on one face of the film itself, so it says nothing of nucleation on another material. Its values are calculated, and use a measurement only where they say so. The precursor and the process may never have been tried, and volatility wasn't calculated. * marks an adsorbed species, (g) a gas and (s) a solid. Formulas show which atoms are joined, and no multiple bonds.", "caveat": "In rev-vdW-DF2's tests of this slab with Cl, CO and an adatom, a finer k-mesh than the energies' moved an energy of adsorption by up to 0.02 eV (0.9%), a wider cell (where the site was the same) by 0.010 eV (0.5%), and more held layers by 0.007 eV (0.4%), where the percentages are of those energies' mean size.", "series": ["Thermal ALD on Mo(321) with N2H4, in which the metal's precursor changes", "Thermal ALD on Mo(321) from Mo(CO)6, in which the co-reactant changes", "Thermal ALD from Mo(CO)6 and N2H4, in which the film or its face changes"], "conditions": "Mo(CO)6 at 10 Pa for 2 s, then N2H4 at 100 Pa for 10 s, each followed by 5 s in vacuum.", "method": {"slab": "The slab was cut from the crystal at rev-vdW-DF2's lattice (a = 3.149 Å), and is 8.2 Å thick, with its lowest 45% of atoms held. It has narrow (110) terraces, between close-packed steps.", "dft": "Plane-wave PAW DFT in our DFT code. Each adsorbed fragment and each step was calculated alone on a slab about 11 to 14 Å wide. Learned potentials proposed poses and paths, and rev-vdW-DF2 gave the structures and the adsorbates' harmonic vibrations. r²SCAN+rVV10, optB88-vdW and RPBE are single points on those. optB88-vdW is close kin to rev-vdW-DF2, so their agreement shows little. RPBE has no dispersion, and can leave a molecule unbound on those structures, which acts as a false barrier to its landing, so its kinetics means little for bulky precursors.", "network": "The steps were listed by rule: the loss of each ligand, the scissions of small fragments, chosen transfers of H and of ligands, and the ways to volatile products. A step outside that list may be faster. A metal complex or silane that any of our cycles doses is taken only in the pose in which it lands, even where a step makes it on the face. Some have a form that is lower by 0.2 to about 2 eV, so such a step can be far too slow. No step here joins C* to C2*, which can matter. ", "rates": "Harmonic transition-state theory, on the adsorbates' own modes less a saddle's lowest, with those under 50 cm⁻¹ raised to that, and ideal gases with their full entropy. There's no tunnelling, and equivalent paths count once. Diffusion and a molecule's landing in its adsorbed state are assumed to have no barrier. An atom joins or leaves a solid, with no barrier, as a bare adatom. On a flat face a lone one usually lies well above the solid, so the last ligand may leave more easily at a real step or island. A metal atom can also do so with one of the face's O, as at a kink, and in a further run with one halogen. Either can give etching, which may or may not be real. Where DFT's layers of a compound film's own elements, or of Al or Zn, gather into islands, atoms also pass straight between those and the solids, which can speed etching as well as growth, though a step's values are a lone adatom's. Other atoms first have to leave theirs.", "simulation": "Our own mean-field rate equations, with 15 sites a nm² and nothing fitted to measurements, ran from the clean face for up to 100 cycles. Residues can go on building up for thousands, so even a growth that isn't marked as still changing may later fall, or stop. By-products never return, one with a metal, Si or B but no C or H leaves no faster than its vapour pressure in that functional allows (where it isn't also a reactant, and the calculated solids and 100 Pa of O2 can make it up; RPBE's is often many powers of ten above the others', and can give false etching), and the face keeps its structure. In a cycle, residues stay on top and block the face, and a solid that their chemical potentials favour is only noted. The precursor was also run by itself, on the steps that all its cycles on this face share, and once more with its metal's carbides, nitrides, oxides and phosphides free to grow and one atomic layer of the film within reach. Any carbon of its own can also become graphite, with no barrier, in a third such run, and in no other. In those three its own O, and its N except on a nitride, are crowded as its other fragments are. No other solid has a surface of its own, so the model can miss the growth of an oxide that ends a real window. The cycles ended sooner only where they repeated exactly, or were very slow to integrate. Any others are marked as still changing if their deposit varied by over 5% plus 0.005 atoms a nm² in the last 30, unless they swing. A swing's mean can depend on the time steps. Bare foreign adatoms that are under 1e-20 a site name no solid, unless the face also holds islands of them, or bare carbon chains.", "crowding": "A fragment's binding weakens as in DFT's layers of it, or of one with the same two or more atoms other than H, and steeply beyond the densest, which a small cell can make too sharp for a large ligand. Any other, and NH3, is raised by the layer's spreading pressure times its van der Waals footprint, and if it's volatile by at most its binding. Any attraction in DFT's layers is left out, unless single atoms gather into islands. A gas with a calculated vapour pressure counts as volatile above 1e-4 Pa, a sharp switch that can itself start or stop the growth. Only this cycle's own layers lend their curves, so another cycle on this face may crowd the same fragment differently. A molecule that may lie on top of the layer takes almost no room, so one that evaporates slowly can pile up past a layer. A metal complex's saddle is raised as its reactants are, and any other by the mean of its two sides. There are no hydrogen bonds between unlike species, so NH3 and H2O are hindered too much. In 5678 of our rev-vdW-DF2 calculations of a fragment or a saddle in a layer of another, made after this rule was chosen, the mean rise was 0.52 eV, and 0.80 eV by this rule, whose mean error was 0.50 eV (77% of the rises' mean size). 40% of those layers were of O, CO, Cl or F, and 75% on pure metals. A full layer can jam, since a step's products need their whole size in it, which can give a false lack of growth. Growth can be very sensitive to those sizes: making one residue 7% smaller cut one cycle's a hundredfold, and giving fragments that differ only in H their own sizes, in place of one, moved some onsets by over 200 K, in several functionals alike. The model also assumes that H crowds only H, that bare metal atoms crowd only each other, that a co-reactant's own O, N, halogen, Si, B, Al or Zn species crowd only each other (but for O beside a halide or oxide precursor), and that all the rest crowd each other. In DFT's layers those groups do crowd each other. The assumption stands in for a real layer's defects and for reactions on top of it, so the groups' amounts can add up to more than a real face holds. One further run has a single group."}, "checks_against_measurements": ["This model missed our pass mark against published processes (70% of each outcome right, and temperatures within 50 K, better than guessing their median and 75% in order). So did an earlier version, whose cases guided its changes. It ran at its own doses, on flat faces, and is fitted to no case, but wasn't built blind to any. Growth counted, self-limited or not, at any temperature that the paper tried, unless one foreign solid stayed favoured. The figures are rev-vdW-DF2's. Its new cases are too few for a pass. Of 6 processes that grew the metal, it grew it in 3, but all of those are just old cases with one more dose. In 6 that grew an oxide or a nitride, it grew no metal, but nothing else either. For 7 precursors, its temperatures of decomposition were a mean 219 K from the published ones (42% of the absolute temperature; +162 K with its sign), or 120 K (23%; +40 K) if their carbon can become graphite, against 85 K for guessing their median. Many of the published ones are only upper bounds, and one is disputed. On the old cases, which are no test of the changes, it grew the metal in 19 of the 24 that did (RPBE in 4, and rev-vdW-DF2 in 2 if every adsorbate crowds every other), and wrongly in 3 of the 11 that didn't. It was off by 78 K (16%; +58 K) in 18 lowest reported temperatures of growth, against 47 K for guessing, and by 267 K (50%; +255 K) in 8 of decomposition, or 126 K (24%; +37 K) with graphite, against 86 K. Temperatures outside 50 to 650 °C count as those ends, and without graphite 9 of the 15 precursors didn't decompose below 650 °C. Most of the processes that grew the metal burn the ligands of Ru, Rh or Ir, and none confirms the model's growth from a chloride, or of a silicide or an aluminide.", "Against the tabulated enthalpies of 26 whole reactions of 12 precursors (halides, carbonyls and RuO₄), for each molecule of precursor, the mean absolute error was 1.57 eV (47% of the mean size) in rev-vdW-DF2, 1.59 (47%) in r²SCAN+rVV10, 1.94 (57%) in optB88-vdW and 1.76 (52%) in RPBE. Every one was too far uphill in every method, so the methods' spread doesn't show this error. VASP repeated three of them in all but RPBE, and was a further 0.05 to 0.36 eV uphill (2% to 13% of the error). In rev-vdW-DF2, 93 differences between them of over 0.3 eV (5.1 on average) were 15% off, and 95% had the right sign. So rev-vdW-DF2 missed our pass mark (0.5 eV and 15%). For 3 that burn two precursors' ligands, the mean absolute error was 5.53 eV (8.9% of the mean size) in rev-vdW-DF2, 4.46 (7.1%) in r²SCAN+rVV10, 5.67 (9.1%) in optB88-vdW and 4.88 (7.8%) in RPBE. So rev-vdW-DF2 missed our pass mark (the same).", "Against 15 barriers of small molecules on Ru, Rh, Ir and NiAl, derived from measurements (three are those of functionals that match molecular beams, one of them RPBE), the mean absolute error was 0.41 eV (46% of the mean size) in rev-vdW-DF2, 0.50 (55%) in r²SCAN+rVV10, 0.35 (39%) in optB88-vdW and 0.16 (18%) in RPBE. On average rev-vdW-DF2 put the 7 from the gas 0.56 eV (77%) too low, the 5 splittings on the surface 0.29 eV (31%) too low and the 3 recombinations 0.28 eV (22%) too high. In rev-vdW-DF2, 29 differences between them of over 0.2 eV (0.87 on average) were 58% off, and 86% had the right sign. So rev-vdW-DF2 missed our pass mark (0.2 eV and 25%, with differences under 50% off and 85% right in sign). RPBE met it. Trends between faces are barely tested. No measured case had a halogen, a precursor or a large ligand, or was on Mo or a silicide.", "Against 9 binding energies of H, O and small molecules on Ru, Rh and Ir, derived from measurements, the mean absolute error was 0.33 eV (29% of the mean size) in rev-vdW-DF2, 0.49 (43%) in r²SCAN+rVV10, 0.33 (29%) in optB88-vdW and 0.29 (25%) in RPBE. In rev-vdW-DF2, all of them were too strong. RPBE's error is mostly that of NH₃ and two alkanes, which it binds too weakly or not at all. In rev-vdW-DF2, 7 differences between them of over 0.2 eV (0.61 on average) were 25% off, and 100% had the right sign. So rev-vdW-DF2 missed our pass mark (0.2 eV and 25%, with differences under 50% off and 85% right in sign). Trends between faces are barely tested. No measured case had a halogen, a precursor or a large ligand, or was on Mo or a compound."], "this_network": {"fragments": 52, "steps": {"with a saddle": 81, "with no saddle on their lowest proposed path": 3}, "layers": 16}, "how_steps_are_given": "Each functional's list is the reaction energy and the barrier (electronic, in eV), and log10 of the rate constant per second at 200, 300 and 400 °C. All are for the bare face, and count from reactants that lie apart, so crowding changes them. A rate is the constant times each reactant's coverage, and a landing's is for one site at its dose's pressure. The bonds and the prefactor are rev-vdW-DF2's, and the prefactor goes with the electronic barrier at 300 °C. The lists of fastest steps rank only scissions, chosen transfers and desorption, and not additions or most other reverse steps, which may be faster.", "cycle": {"simulation": "rev-vdW-DF2's at 100 °C", "outcome": "unlimited growth, with solid C favoured", "its last cycle's balance for each Mo atom, to two figures, without traces but with side reactions, which an endless supply of gas can make huge": "0.99 Mo(CO)6(g) → Mo(s) + 6 CO(g)", "route": "One closed route along that cycle's net flows, for one unit of Mo. Others run beside it, so its net reaction needn't be the balance. On balance this route takes up no N2H4.", "net": {"reaction": "Mo(CO)6(g) → Mo(s) + 6 CO(g)", "electronic energy, and free energy at 200, 300 and 400 °C with each gas at 1 bar, in eV": {"rev-vdW-DF2": [5.08, 1.32, 0.61, -0.1], "r²SCAN+rVV10": [5.26, 1.5, 0.79, 0.09], "optB88-vdW": [5.06, 1.31, 0.59, -0.11], "RPBE": [4.55, 0.79, 0.07, -0.63]}, "agreement": "The functionals agree on the sign at 300 °C, where they differ by up to 0.72 eV, or 140% of its mean size.", "by_other_methods": {"about": "Enthalpy at 298 K, partly from measurement. The gases and the solid's free atoms are in each method, in Gaussians, with rev-vdW-DF2's vibrations. The atoms condense by their elements' measured enthalpies of sublimation (CRC Handbook, 2000), and a compound forms from its elements in rev-vdW-DF2. It has no spin–orbit coupling, whose lowering of a heavy atom would put deposition further downhill. No rate or simulation uses it. Against the tabulated enthalpies of 12 reductions of gaseous halides and oxides by H₂, the mean absolute error was 0.46 eV (20% of the mean size) in ωB97M-V, 0.55 (23%) in ωB97M(2) and 0.35 (15%) in CCSD(T). So ωB97M-V missed our pass mark (0.5 eV and 15%). On the 26 reactions by which the slabs' methods were checked, the mean absolute error was 0.72 eV (21% of the mean size) in ωB97M-V, 0.85 (25%) in ωB97M(2) and 0.32 (9.4%) in CCSD(T). On the 3 that burn ligands, the mean absolute error was 1.68 eV (2.7% of the mean size) in ωB97M-V, 1.68 (2.7%) in ωB97M(2) and 0.32 (2.1%) in CCSD(T) (on the 1 that gave a value). No scored case had Rh or Ir.", "enthalpy_at_25_°C_eV": {"CCSD(T)": 2.57, "ωB97M-V": 2.15, "ωB97M(2)": 3.05}}}, "doses": [{"dose": "Mo(CO)6", "sum": "Mo(CO)6(g) → Mo(s) + 6 CO(g)", "steps": [{"step": "Mo(CO)6(g) → Mo(CO)6*", "rev-vdW-DF2": [-5.35, 0.0, 3.7, 3.7, 3.6], "r²SCAN+rVV10": [-5.97, 0.0, 3.7, 3.7, 3.6], "optB88-vdW": [-4.94, 0.0, 3.7, 3.7, 3.6], "RPBE": [-2.4, 0.0, 3.7, 3.7, 3.6]}, {"step": "Mo(CO)6* → Mo(CO)5* + CO*", "rev-vdW-DF2": [-1.11, 0.02, 12.4, 12.5, 12.5], "r²SCAN+rVV10": [-1.24, 0.0, 12.7, 12.7, 12.7], "optB88-vdW": [-0.99, 0.02, 12.4, 12.4, 12.5], "RPBE": [-0.91, 0.01, 12.5, 12.5, 12.5], "bonds_at_the_saddle": "Mo–C 2.39 Å", "log10_prefactor": 12.6}, {"step": "Mo(CO)5* → Mo(CO)4* + CO*", "rev-vdW-DF2": [-1.05, 0.18, 10.7, 11.1, 11.4], "r²SCAN+rVV10": [-1.3, 0.07, 11.9, 12.1, 12.2], "optB88-vdW": [-1.03, 0.1, 11.6, 11.9, 12.0], "RPBE": [-1.04, 0.0, 13.0, 13.1, 13.1], "bonds_at_the_saddle": "Mo–C 2.71 Å", "log10_prefactor": 12.7}, {"step": "Mo(CO)4* → Mo(CO)3* + CO*", "rev-vdW-DF2": [-0.54, 0.51, 6.9, 7.8, 8.5], "r²SCAN+rVV10": [0.49, 7.1, 8.0, 8.6], "optB88-vdW": [-0.45, 0.56, 6.4, 7.4, 8.1], "RPBE": [-0.28, 0.71, 4.8, 6.1, 7.0], "bonds_at_the_saddle": "Mo–C 2.82 Å", "log10_prefactor": 12.3}, {"step": "Mo(CO)3* → Mo(CO)2* + CO*", "rev-vdW-DF2": [-0.2, 0.42, 8.6, 9.4, 9.9], "r²SCAN+rVV10": [-0.15, 0.44, 8.3, 9.2, 9.8], "optB88-vdW": [-0.19, 0.4, 8.8, 9.5, 10.1], "RPBE": [-0.29, 0.35, 9.3, 10.0, 10.4], "bonds_at_the_saddle": "Mo–C 3.01 Å", "log10_prefactor": 13.0}, {"step": "Mo(CO)2* → Mo(CO)* + CO*", "rev-vdW-DF2": [0.27, 5.7, 6.9, 7.8], "r²SCAN+rVV10": [0.29, 0.67, 5.5, 6.8, 7.6], "optB88-vdW": [0.29, 0.62, 6.0, 7.2, 8.0], "RPBE": [0.34, 0.6, 6.2, 7.3, 8.1], "bonds_at_the_saddle": "Mo–C 2.92 Å", "log10_prefactor": 12.6}, {"step": "Mo(CO)* → Mo* + CO*", "rev-vdW-DF2": [0.22, 0.49, 8.0, 9.0, 9.7], "r²SCAN+rVV10": [0.35, 0.66, 6.2, 7.5, 8.4], "optB88-vdW": [0.16, 0.35, 9.5, 10.2, 10.7], "RPBE": [0.07, 0.07, 12.4, 12.6, 12.8], "bonds_at_the_saddle": "Mo–C 2.79 Å", "log10_prefactor": 13.3}, {"step": "CO* → CO(g)", "times": "6", "rev-vdW-DF2": [2.23, 2.23, -7.3, -3.2, -0.4], "r²SCAN+rVV10": [2.42, 2.42, -9.3, -4.9, -1.8], "optB88-vdW": [2.12, 2.12, -6.1, -2.3, 0.4], "RPBE": [1.59, 1.59, -0.5, 2.4, 4.4], "log10_prefactor": 16.4}, {"step": "Mo* → Mo(s)", "reaction_energy_eV": {"rev-vdW-DF2": -0.52, "r²SCAN+rVV10": -0.58, "optB88-vdW": -0.5, "RPBE": -0.5}}]}]}, "competing_reactions": {"fastest_steps_of_each_reactant_and_ligand": {"Mo(CO)6*": [{"step": "Mo(CO)6* → Mo(CO)5* + CO*", "values": "as above"}, {"step": "Mo(CO)6* → Mo(CO)6(g)", "rev-vdW-DF2": [5.35, 5.35, -37.9, -27.8, -20.7], "r²SCAN+rVV10": [5.97, 5.97, -44.5, -33.2, -25.3], "optB88-vdW": [4.94, 4.94, -33.5, -24.2, -17.7], "RPBE": [2.4, 2.4, -6.5, -1.9, 1.3], "log10_prefactor": 19.3}], "N2H4*": [{"step": "N2H4* → 2 NH2*", "rev-vdW-DF2": [-3.47, 0.15, 12.5, 12.8, 12.9], "r²SCAN+rVV10": [-3.73, 0.21, 12.0, 12.3, 12.5], "optB88-vdW": [-3.52, 0.12, 12.9, 13.0, 13.1], "RPBE": [-3.5, 0.12, 12.9, 13.1, 13.1], "bonds_at_the_saddle": "N–N 1.69 Å", "log10_prefactor": 14.1}, {"step": "N2H4* → NH2NH* + H*", "rev-vdW-DF2": [-1.14, 0.6, 8.3, 9.1, 9.7], "r²SCAN+rVV10": [-1.24, 7.8, 8.7, 9.3], "optB88-vdW": [-1.15, 0.66, 7.7, 8.6, 9.2], "RPBE": [-1.03, 0.81, 6.0, 7.2, 8.1], "bonds_at_the_saddle": "N–H 1.36 Å", "log10_prefactor": 14.3}, {"step": "N2H4* → N2H4(g)", "rev-vdW-DF2": [1.87, 1.87, -2.3, 1.0, 3.3], "r²SCAN+rVV10": [2.05, 2.05, -4.2, -0.6, 1.9], "optB88-vdW": [1.85, 1.85, -2.1, 1.1, 3.4], "RPBE": [1.14, 1.14, 5.5, 7.5, 8.8], "log10_prefactor": 17.4}], "CO*": [{"step": "CO* → C* + O*", "rev-vdW-DF2": [-1.35, 0.55, 7.0, 7.9, 8.6], "r²SCAN+rVV10": [-1.5, 0.56, 6.8, 7.8, 8.5], "optB88-vdW": [-1.36, 0.54, 7.1, 8.0, 8.7], "RPBE": [-1.21, 0.62, 6.2, 7.3, 8.1], "bonds_at_the_saddle": "C–O 1.81 Å", "log10_prefactor": 12.8}, {"step": "CO* → CO(g)", "values": "as above"}]}, "the_precursor_alone": {"about": "One dose and purge of the precursor on the clean face at 400 °C, in rev-vdW-DF2's simulation.", "gases_given_off_less_taken_up_per_nm2": {"CO(g)": 16000, "Mo(CO)6(g)": -2700, "CO2(g)": 0.024}, "left_on_each_nm2": {"O*": 5.4, "C*": 4.0, "C2*": 0.72}, "one_of_its_routes": "Mo(CO)6(g) → Mo(s) + 6 CO(g)", "steps": [{"step": "Mo(CO)6(g) → Mo(CO)6*", "values": "as above"}, {"step": "Mo(CO)6* → Mo(CO)5* + CO*", "values": "as above"}, {"step": "Mo(CO)5* → Mo(CO)4* + CO*", "values": "as above"}, {"step": "Mo(CO)4* → Mo(CO)3* + CO*", "values": "as above"}, {"step": "Mo(CO)3* → Mo(CO)2* + CO*", "values": "as above"}, {"step": "Mo(CO)2* → Mo(CO)* + CO*", "values": "as above"}, {"step": "Mo(CO)* → Mo* + CO*", "values": "as above"}, {"step": "CO* → CO(g)", "times": "6", "values": "as above"}, {"step": "Mo* → Mo(s)", "values": "as above"}]}, "by_thermodynamics": {"about": "Each reactant's most favourable overall reaction by itself or with the film, whatever its rate, among the calculated solids and this network's gases, by rev-vdW-DF2's free energy at 300 °C.", "Mo(CO)6": {"reaction": "14 Mo(s) + Mo(CO)6(g) → 6 Mo2C(s) + 3 MoO2(s)", "electronic energy, and free energy at 200, 300 and 400 °C with each gas at 1 bar, in eV": {"rev-vdW-DF2": [-12.88, -11.18, -10.78, -10.4], "r²SCAN+rVV10": [-13.41, -11.72, -11.31, -10.93], "optB88-vdW": [-13.02, -11.33, -10.93, -10.54], "RPBE": [-7.84, -6.15, -5.75, -5.36]}, "agreement": "The functionals agree on the sign at 300 °C, where they differ by up to 5.56 eV, or 57% of its mean size."}, "N2H4": {"reaction": "4 Mo(s) + N2H4(g) → 2 Mo2N(s) + 2 H2(g)", "electronic energy, and free energy at 200, 300 and 400 °C with each gas at 1 bar, in eV": {"rev-vdW-DF2": [-2.49, -3.43, -3.52, -3.62], "r²SCAN+rVV10": [-2.29, -3.23, -3.32, -3.42], "optB88-vdW": [-2.59, -3.53, -3.63, -3.73], "RPBE": [-1.28, -2.22, -2.32, -2.42]}, "agreement": "The functionals agree on the sign at 300 °C, where they differ by up to 1.31 eV, or 41% of its mean size."}}, "decomposition_in_the_gas": {"method": "Single points in Gaussian bases in our DFT code, on PBE0-D3(BJ) structures, for the single steps that a search with the learned potential OrbMol-v2 found likeliest. Saddles have transition-state theory's rates, and bonds that break without one a ceiling, from rejoining at every collision. The rates are for 10 Pa of the vapour in 100 Pa of N2, and are forward ones alone, so less is lost where the products rejoin. Surfaces, chains and routes of several steps aren't counted, and can be far faster. Against 5 measured rates of silanes' and aluminium alkyls' eliminations at high pressure, the rates were off by a mean factor of 18.1 in ωB97M-V, 19.8 in PBE0-D3(BJ) and 86.0 in r²SCAN-D4. As free-energy barriers, in ωB97M-V, 8 differences between them of over 0.2 eV (0.68 on average) were 29% off, and 100% had the right sign. So ωB97M-V missed our pass mark (tenfold, with differences under 50% off and 85% right in sign). No transition metal's rate was checked, nor the slowing at low pressure. These rates aren't in the simulation.", "Mo(CO)6": {"fastest_at_400_°C": "Mo(CO)6 → Mo(CO)5 + CO", "log10 of a ceiling on the calculated channels' forward rate per second at 200, 300 and 400 °C": {"ωB97M-V": [1.6, 4.4, 5.6], "PBE0-D3(BJ)": [0.0, 3.2, 5.1], "r²SCAN-D4": [0.0, 3.2, 5.1], "ωB97M(2)": [0.3, 3.5, 5.2], "CCSD(T)": [1.2, 4.1, 5.5]}}, "N2H4": {"fastest_at_400_°C": "N2H4 → 2 NH2", "doubts": ["The total lacks N2H4 → NHNH + H2, which has no rate but may be faster."], "log10 of a ceiling on the calculated channels' forward rate per second at 200, 300 and 400 °C": {"ωB97M-V": [-16.7, -11.6, -8.0], "PBE0-D3(BJ)": [-16.1, -11.1, -7.6], "r²SCAN-D4": [-13.5, -9.0, -5.9], "ωB97M(2)": [-16.8, -11.7, -8.1], "CCSD(T)": [-15.6, -10.7, -7.3]}}}}, "simulated_growth": {"about": "Simulated every 25 °C. Growth is the metal's atoms a nm² in the last cycle, and counts from 0.15. It's unlimited, as in chemical vapour deposition, if it's over 30 or if a dose of the precursor by itself still deposits over a quarter as much after 200 to 1,900 s of it, on the shared steps, which lack any traps or routes that this cycle's add. That deposit may then still be changing, by tenfold or more. What one reactant deposits otherwise is named at about that share, and etching is a net loss of the metal. Such rates assume an endless supply of gas. Self-limited growth needn't be saturated, since the cycle may clear the residues that stop a reactant by itself. A window is where growth is self-limited, the metal's share of the deposit is within 9 at.% of the film's, the precursor doesn't go on depositing with its residues, and no foreign solid is named. One is named only if it's favoured at the end of every dose (in unlimited growth, of the precursor's), among the elements and the incomplete set of compounds, nearly all binary, that were calculated. The face also has to hold over one atom a nm² of each of its foreign elements, even if only in whole ligands, so a solid may be favoured within a window too. Of several, the one that gains most for each of its atoms is named, though another may be more stable. All four functionals put every checked deposition from a halide, a carbonyl or RuO4 too far uphill, by about half of its enthalpy's mean size, so a lack of growth, or etching, may be false even where they agree.", "doubt": "In the model all sites are alike, and each fragment and top has the best place that was found, so on this face every site can act as the step's edge, and the terraces have no paths of their own. The precursor's carbon has no sink in the model's main runs, so any that stays shuts the face, and limits the growth by assumption. A lack of deposition by the precursor alone, or a window's upper end, is therefore no sign that it's stable. In the other limit, if its carbon can also become graphite with no barrier, which may be too easy, the precursor alone first goes on depositing at 100 °C in rev-vdW-DF2. Only bare C atoms and chains become graphite, so any other fragments can jam the face, and delay that by over 100 K. Growth counts as self-limited at 175 and 225 to 250 °C in r²SCAN+rVV10; 200 to 225 °C in optB88-vdW; 150 to 200 °C in RPBE, though it's unlimited at a lower temperature. Only thresholds tell the two apart, so it may still rise in step with the dose. Near or below the simulated amounts of C* and N*, DFT's layers rebuild the face or react, so their saturation is unsure, and a real face may go on reacting.", "rev-vdW-DF2": {"outcomes": {"50 to 75 °C": "no growth of Mo, with solid C favoured", "100 °C": "unlimited growth, with solid C favoured", "125 °C": "unlimited growth, with solid C favoured; the precursor by itself deposits more if its residues can form Mo2C", "150 °C": "no growth of Mo, with solid C favoured; the precursor by itself deposits more if its residues can form Mo2C", "175 °C": "no growth of Mo, with solid C favoured", "200 to 650 °C": "unlimited growth, with solid C favoured"}, "°C": [100, 150, 200, 250, 300, 350, 400], "Mo in a cycle": [0.28, 0.024, 4.2, 57, 120, 510, 2600], "Mo from the precursor alone, with no sink for its carbon": [0.24, 1.0, 1.3, 24, 130, 520, 1500], "the same if its residues can form solids": [0.24, 2.9, 0.42, 0.23, 0.17, 0.13, 0.099], "Mo from the precursor alone, if its residues can form solids, and its carbon graphite, with no barrier": [0.24, 2.9, 0.42, 0.23, 0.17, 0.13, 0.099], "still_changing_in_the_last_cycle": "125 to 175 and 225 °C", "earlier_cycles_that_did_grow_where_the_last_doesn't,_if_ten_or_more": {"150 °C": 56, "175 °C": 14}, "C left in broken ligands by its first dose": [1.9, 5.9, 6.0, 6.3, 6.0, 5.8, 5.4], "at_75_°C_where_the_cycles_give_no_growth": {"left_on_each_nm2": {"N*": 16, "H*": 8.9, "Mo(CO)4*": 1.9, "O*": 1.3}, "most_limiting_step": "CO* → CO(g), in the dose and purge of Mo(CO)6. Its barrier on the bare face is 2.23 eV. Made ten times faster both ways, it raises the growth a few cycles later from 0.038 to 0.1, the most of 6 tried that pile up no residue. Over the last 20 of 200 more cycles the mean growth is 0.12 with that haste, and 0.043 without."}}, "r²SCAN+rVV10": {"outcomes": {"50 to 125 °C": "no growth of Mo, with solid C favoured", "150 °C": "unlimited growth, with solid C favoured; the precursor by itself deposits more if its residues can form Mo2C", "175 °C": "self-limited growth, with solid C favoured; the precursor by itself deposits more if its residues can form Mo2C", "225 to 250 °C": "self-limited growth, with solid C favoured; the precursor by itself deposits more if its residues can form Mo2C", "275 to 650 °C": "unlimited growth, with solid C favoured"}, "°C": [100, 150, 200, 250, 300, 350, 400], "Mo in a cycle": [0.015, 0.29, 0.019, 8.8, 100, 270, 810], "Mo from the precursor alone, with no sink for its carbon": [0.009, 0.44, 0.4, 2.2, 38, 220, 730], "the same if its residues can form solids": [0.0077, 1.3, 14, 12, 3.7, 1.3, 0.57], "Mo from the precursor alone, if its residues can form solids, and its carbon graphite, with no barrier": [0.0077, 1.3, 14, 12, 3.7, 1.3, 0.57], "still_changing_in_the_last_cycle": "175 to 225 °C", "earlier_cycles_that_did_grow_where_the_last_doesn't,_if_ten_or_more": {"200 °C": 30}, "C left in broken ligands by its first dose": [1.4, 2.5, 5.7, 5.8, 6.4, 6.3, 6.1], "at_125_°C_where_the_cycles_give_no_growth": {"left_on_each_nm2": {"N*": 15, "H*": 9.0, "O*": 3.1, "Mo(CO)4*": 1.1}, "most_limiting_step": "CO* → CO(g), in the dose and purge of Mo(CO)6. Its barrier on the bare face is 2.42 eV. Made ten times faster both ways, it raises the growth a few cycles later from 0.12 to 0.33, the most of 4 tried that pile up no residue. Over the last 20 of 200 more cycles the mean growth is 0.31 with that haste, and 0.12 without."}}, "optB88-vdW": {"outcomes": {"50 to 75 °C": "no growth of Mo, with solid C favoured", "100 °C": "unlimited growth, with solid C favoured; the precursor by itself deposits more if its residues can form MoO2", "125 to 175 °C": "no growth of Mo, with solid C favoured; the precursor by itself deposits more if its residues can form Mo2C", "200 to 225 °C": "self-limited growth, with solid C favoured; the precursor by itself deposits more if its residues can form Mo2C", "250 to 275 °C": "unlimited growth, with solid C favoured; the precursor by itself deposits more if its residues can form Mo2C", "300 to 650 °C": "unlimited growth, with solid C favoured"}, "°C": [100, 150, 200, 250, 300, 350, 400], "Mo in a cycle": [0.2, 0, 1.9, 32, 90, 310, 1500], "Mo from the precursor alone, with no sink for its carbon": [0.2, 0.27, 0.37, 10, 74, 300, 1300], "the same if its residues can form solids": [1.7, 35, 630, 320, 73, 20, 7.2], "Mo from the precursor alone, if its residues can form solids, and its carbon graphite, with no barrier": [1.7, 35, 630, 320, 73, 20, 7.2], "still_changing_in_the_last_cycle": "100 to 125 and 200 °C", "earlier_cycles_that_did_grow_where_the_last_doesn't,_if_ten_or_more": {"125 °C": 74, "150 °C": 17}, "C left in broken ligands by its first dose": [2.2, 5.7, 6.4, 6.1, 5.9, 5.9, 5.3], "at_75_°C_where_the_cycles_give_no_growth": {"left_on_each_nm2": {"N*": 16, "H*": 8.0, "O*": 4.2, "C2*": 1.5}, "most_limiting_step": "None was confirmed. Making CO* → CO(g) ten times faster both ways raises the growth a few cycles later from 0.14 to 0.32, the most of 5 tried that pile up no residue, but that gain fades. Over the last 20 of 200 more cycles the mean growth is 0.17 with that haste, and 0.14 without. No other step was followed so long."}}, "RPBE": {"outcomes": {"50 to 125 °C": "unlimited growth, with solid C favoured; the precursor by itself deposits more if its residues can form Mo2C", "150 °C": "self-limited growth, with solid C favoured; the precursor by itself deposits more if its residues can form Mo2C", "175 to 200 °C": "self-limited growth, with solid Mo2C favoured; the precursor by itself deposits more if its residues can form Mo2C", "225 to 650 °C": "unlimited growth, with solid Mo2C favoured"}, "°C": [100, 150, 200, 250, 300, 350, 400], "Mo in a cycle": [65, 6.9, 6.1, 31, 180, 300, 370], "Mo from the precursor alone, with no sink for its carbon": [12, 1.1, 1.1, 13, 98, 250, 370], "the same if its residues can form solids": [140, 7.6, 4.2, 2.7, 2.0, 1.6, 1.7], "Mo from the precursor alone, if its residues can form solids, and its carbon graphite, with no barrier": [140, 7.6, 4.2, 2.7, 2.0, 1.6, 1.7], "still_changing_in_the_last_cycle": "100 to 225 °C", "C left in broken ligands by its first dose": [3.9, 3.8, 5.0, 4.9, 4.8, 4.5, 3.7]}, "rev-vdW-DF2, if every adsorbate crowds every other": {"50 to 100 °C": "no growth of Mo, with solid C favoured", "125 to 150 °C": "unlimited growth, with solid C favoured; the precursor by itself deposits more if its residues can form Mo2C", "175 to 200 °C": "unlimited growth, with solid C favoured", "225 °C": "self-limited growth, with solid C favoured", "250 to 300 °C": "unlimited growth, with solid C favoured", "325 to 400 °C": "unlimited growth", "425 to 650 °C": "unlimited growth, with solid C favoured"}}, "one_simulated_cycle": {"about": "Cycle 100 of rev-vdW-DF2's simulation at 100 °C, on each nm². Only the largest amounts are given.", "doses": [{"dose": "Mo(CO)6", "gases_given_off_less_taken_up": {"CO(g)": 1.4, "Mo(CO)6(g)": -0.27}, "left_after_its_purge": {"N*": 15, "H*": 7.2, "O*": 6.2, "C2*": 2.9, "CN*": 0.26, "C*": 0.25}}, {"dose": "N2H4", "gases_given_off_less_taken_up": {"CO(g)": 0.28}, "left_after_its_purge": {"N*": 15, "H*": 7.2, "O*": 6.2, "C2*": 2.9, "CN*": 0.26, "C*": 0.24}}]}, "simulated_window_up_to_400_°C": {"rev-vdW-DF2": "none", "r²SCAN+rVV10": "none", "optB88-vdW": "none", "RPBE": "none", "agreement": "No functional has one.", "rev-vdW-DF2, if every adsorbate crowds every other": "none", "self-limited growth, without the window's other conditions": {"rev-vdW-DF2": "none", "r²SCAN+rVV10": "175 and 225 to 250 °C", "optB88-vdW": "200 to 225 °C", "RPBE": "150 to 200 °C"}}}